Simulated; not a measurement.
{"formula": "C2H12Cl2N8O10Sr", "space_group": "P-1", "property": "relaxed structure and formation energy", "method": {"name": "r²SCAN+rVV10", "program": "dft", "known_error": "On molecular and organic crystals with hydrogen in our tests, none with a Hubbard U, it put 14 formation energies 0.1 eV per atom below their measured enthalpies, and made volumes 5% too small, on average. Its competing phases and elements may have used any of our builds. Put on one zero, their energies agreed within 0.13 meV per atom in nine of ten, but about one magnetic run in fifty ended in another state."}, "notes": ["The hull is built from a list of measured and predicted phases of these elements, in the same method. Most of those were relaxed by a learned potential and then loosely by DFT, which in a few left the potential's cell as it was.", "The formation energy leaves out zero-point energy, which matters with so much hydrogen, and in our tests those of compounds rich in N–H bonds lay 0.06 to 0.19 eV per atom below their measured enthalpies.", "An organic compound can lie far above the hull and still keep, since its bonds change only over high barriers.", "The groups are judged by their atoms' distances, and leave out bonds to metals.", "A label such as C1 counts that element's sites, in the structure's order.", "Our list of phases has no other structure of this formula, so none was compared.", "The gap in r²SCAN+rVV10 is typically 20 to 30% too narrow, by our tests."], "values": {"formation_energy_eV_per_atom": -0.453, "energy_above_hull_meV_per_atom": 604, "cohesive_energy_eV_per_atom": 3.73, "band_gap_eV": 5.22, "gap_is_direct": false, "least_direct_gap_eV": 5.24, "density_g_per_cm3": 2.17, "volume_Å3_per_atom": 10.19, "magnetic_order": "none", "covalent_groups_of_non_metals_per_formula_unit": {"CH6N4O": 2, "ClO4": 2}, "dimensions_of_bonding": 1, "is_polar": false, "nearest_neighbours_Å": {"N–H": 1.01, "C–O": 1.25, "O–Cl": 1.43, "Sr–O": 2.56}, "neighbours": {"Sr": "5 O at 2.56 to 2.67 Å and 4 N (1 at 2.75 and 3 at 2.78 Å) [4 more N at 3.49 to 3.55 Å]", "C1 and C2": "1 O at 1.25 Å and 2 N at 1.34 to 1.37 Å", "O1 and O8": "1 C at 1.25 Å and 2 Sr at 2.56 to 2.60 Å", "O2, O3, O4, O6, O7, O9 and O10": "1 Cl at 1.43 to 1.46 Å", "O5": "1 Cl at 1.45 Å and 1 Sr at 2.67 Å", "N1, N4, N5 and N8": "1 H at 1.01 to 1.02 Å, 1 C at 1.34 to 1.37 Å and 1 N at 1.40 to 1.42 Å (C–N–N 116 to 119°)", "N2, N3, N6 and N7": "2 H at 1.02 Å (107 to 108° apart), 1 N at 1.40 to 1.42 Å and 1 Sr at 2.75 to 2.78 Å", "H1, H2, H4, H7, H9, H10, H11 and H12": "1 N at 1.01 to 1.02 Å, facing 1 O at 2.04 to 2.20 Å (N–H···O 142 to 177°)", "H3 and H6": "1 N at 1.02 Å, facing 1 O at 1.87 to 1.96 Å (N–H···O 155 to 168°)", "H5": "1 N at 1.02 Å, facing 1 O at 2.36 Å (N–H···O 125°)", "H8": "1 N at 1.02 Å, facing 1 O at 2.90 Å (N–H···O 139°, beyond van der Waals contact)", "Cl1 and Cl2": "4 O at 1.43 to 1.46 Å"}, "lowest_mixture_of_other_formulas": [{"formula": "SrCl2·6H2O", "space_group": "P321", "share_of_atoms": 0.6, "formation_energy_eV_per_atom": -1.347, "structure_is_from": "the Materials Project"}, {"formula": "N2", "space_group": "P4_2/mnm", "share_of_atoms": 0.229, "formation_energy_eV_per_atom": -0.047, "structure_is_from": "the Materials Project"}, {"formula": "CO2", "space_group": "Pa-3", "share_of_atoms": 0.171, "formation_energy_eV_per_atom": -1.384, "structure_is_from": "the Materials Project"}], "energy_above_that_mixture_meV_per_atom": 604}, "measured": ["The calculation began from the structure of COD 7225138 (doi:10.1039/C6RA07277A).", "Measured: volume 10.60 Å³/atom (153 K, diffraction)."], "structure": {"cell": {"a": 8.733, "b": 9.646, "c": 10.092, "alpha": 107.52, "beta": 107.6, "gamma": 104.94}, "sites": [["Sr", "2i", 0.2464, 0.4832, 0.5015], ["C", "2i", 0.108, 0.5503, 0.7866], ["C", "2i", 0.3725, 0.1956, 0.3373], ["O", "2i", 0.0584, 0.5259, 0.6488], ["O", "2i", 0.2069, -0.0121, 0.9175], ["O", "2i", 0.2126, 0.1081, 0.746], ["O", "2i", 0.2375, 0.795, 0.1981], ["O", "2i", 0.2638, 0.7046, 0.3929], ["O", "2i", 0.3048, 0.2667, 1.0076], ["O", "2i", 0.3525, 0.5982, 0.1986], ["O", "2i", 0.4323, 0.3413, 0.412], ["O", "2i", 0.4776, 0.1367, 0.93], ["O", "2i", 0.4835, 0.1397, 0.6155], ["N", "2i", 0.0351, 0.6171, 0.8752], ["N", "2i", 0.0871, 0.3247, 0.1885], ["N", "2i", 0.1506, 0.1624, 0.427], ["N", "2i", 0.2154, 0.0999, 0.3197], ["N", "2i", 0.2349, 0.5082, 0.8564], ["N", "2i", 0.3354, 0.4603, 0.7807], ["N", "2i", 0.3831, 0.789, 0.722], ["N", "2i", 0.454, 0.1228, 0.2648], ["H", "2i", 0.0202, 0.0984, 0.3768], ["H", "2i", 0.0283, 0.2058, 0.1505], ["H", "2i", 0.1019, 0.6664, 0.9905], ["H", "2i", 0.1811, 0.3462, 0.1493], ["H", "2i", 0.2019, 0.1412, 0.5206], ["H", "2i", 0.1947, -0.0163, 0.2867], ["H", "2i", 0.2768, 0.5356, 0.9699], ["H", "2i", 0.2961, 0.8305, 0.6721], ["H", "2i", 0.33, 0.3525, 0.7772], ["H", "2i", 0.3898, 0.8117, 0.8295], ["H", "2i", 0.4064, 0.004, 0.2094], ["H", "2i", 0.4613, 0.5376, 0.8426], ["Cl", "2i", 0.3006, 0.1242, 0.9009], ["Cl", "2i", 0.3455, 0.7401, 0.2953]], "relaxed_in": "r²SCAN+rVV10", "before_relaxation": {"source": "a measured one from the Crystallography Open Database", "space_group": "P-1", "cell": {"a": 8.749, "b": 9.827, "c": 10.261, "alpha": 108.85, "beta": 107.02, "gamma": 103.79}, "sites": [["Sr", "2i", 0.2462, 0.4859, 0.4983], ["C", "2i", 0.1144, 0.5627, 0.7856], ["C", "2i", 0.3785, 0.1981, 0.3443], ["O", "2i", 0.061, 0.5329, 0.6486], ["O", "2i", 0.1895, 0.0115, 0.9235], ["O", "2i", 0.2098, 0.0991, 0.7411], ["O", "2i", 0.2302, 0.7938, 0.2007], ["O", "2i", 0.2538, 0.6949, 0.3827], ["O", "2i", 0.2992, 0.2785, 0.9901], ["O", "2i", 0.337, 0.5934, 0.1847], ["O", "2i", 0.4346, 0.342, 0.4152], ["O", "2i", 0.4618, 0.1296, 0.9313], ["O", "2i", 0.4969, 0.1551, 0.6236], ["N", "2i", 0.0445, 0.6325, 0.8751], ["N", "2i", 0.0867, 0.3194, 0.1881], ["N", "2i", 0.1537, 0.1718, 0.4303], ["N", "2i", 0.2254, 0.106, 0.3288], ["N", "2i", 0.2449, 0.5262, 0.8539], ["N", "2i", 0.3373, 0.4659, 0.7728], ["N", "2i", 0.3799, 0.7889, 0.7175], ["N", "2i", 0.4602, 0.1243, 0.2731], ["H", "2i", 0.0418, 0.1163, 0.3912], ["H", "2i", 0.0654, 0.2195, 0.138], ["H", "2i", 0.1008, 0.6668, 0.974], ["H", "2i", 0.1593, 0.3331, 0.1441], ["H", "2i", 0.1999, 0.1402, 0.499], ["H", "2i", 0.2017, 0.0059, 0.3067], ["H", "2i", 0.267, 0.5281, 0.945], ["H", "2i", 0.2842, 0.7923, 0.6593], ["H", "2i", 0.3318, 0.3763, 0.7779], ["H", "2i", 0.4114, 0.8246, 0.8166], ["H", "2i", 0.4319, 0.0236, 0.2205], ["H", "2i", 0.4417, 0.5338, 0.8385], ["Cl", "2i", 0.2897, 0.129, 0.8971], ["Cl", "2i", 0.3338, 0.7323, 0.2879]]}}, "notes_on_the_results": {"notes": ["DFT reaches this structure both by itself and after a learned potential has taken the relaxation's first steps. No distortion of lower symmetry was looked for, except any that an order of spins or orbitals brings, so the crystal may be unstable against one.", "Through its 5 O and 4 N, Sr shares edges with 2 Sr, and corners with 4 C and 1 Cl. Through its 1 O and 2 N, each C shares corners with 2 Sr. Through its 4 O, Cl1 shares no corner. Through its 4 O, Cl2 shares a corner with 1 Sr.", "The strongest bonds, judged by their lengths, form chains and separate ClO₄ groups, and the shortest contact between those is O–H at 1.87 Å. That joins two of one kind of part, and not parts of different kinds. Between atoms other than H it is O–N at 2.88 Å.", "The formation energy is relative to fcc Sr (ferromagnetic in r²SCAN+rVV10, unlike the real metal; the moments lower that metal by about 8 meV per Sr atom), graphite, O₂ molecules, N₂ molecules, H₂ molecules and Cl₂ molecules.", "No moments survive from a start with parallel spins.", "The band gap is indirect, from the zone-boundary point k = (0, 0, 0.5) to Γ. The least direct gap lies at Γ. Here k is in the reciprocal axes of the conventional cell."]}, "run_times": {"relaxation_and_ground_state": ["The learned potential PET-MAD, first guess at the structure, which DFT may not use (70 atoms): 38 s on 4 vCPUs (AMD EPYC).", "r²SCAN+rVV10 single point, 2 runs (70 atoms, 18 k-points, spin-polarised): 24 to 27 s each on 16 vCPUs (AMD EPYC).", "r²SCAN+rVV10 relaxation, 4 runs (70 atoms): from 20 s (12 k-points, 5 steps) to 52 s (80 k-points, 2 steps) on 16 vCPUs (AMD EPYC), summing to 2.5 min.", "r²SCAN+rVV10 single point with band energies, 2 runs (70 atoms, 18 k-points): 23 s (bands at 14 k-points) and 37 s (bands at 68 k-points) on 16 vCPUs (AMD EPYC).", "Together these used 73 vCPU-minutes."]}}